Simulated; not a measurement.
{"formula": "CaF2", "space_group": "Fm-3m", "property": "core-level binding energy in X-ray photoemission", "of": {"line": "F 1s"}, "method": {"name": "HSE06 without the valence electrons' spin–orbit coupling, with a core electron taken out of one atom in a supercell of 48 atoms, and the valence electrons relaxed (ΔSCF)", "program": "dft", "known_error": "In our tests without moments, this calculation in HSE06 missed 25 measured lines of B to Ti by 0.45 eV on average, mostly on the low side."}, "notes": ["The hole leaves the supercell charged. The DFT code adds 1.10 eV for its periodic images, with the electrons' permittivity of 2.2 that it gives in r²SCAN.", "Counted from the valence band's top, an energy tells as much of that top as of the atom's charge, and a spectrum that is counted from the Fermi level would lie higher.", "The energies are the calculation's own, with no measured line to set their scale. In the supercell, the DFT code's search for a lower state of the electrons was off. Satellites, vibrations and surfaces are left out.", "The remaining notes are on the crystal's structure and ground state.", "The gap of a halide in r²SCAN is typically 25 to 35% too narrow, by our tests."], "caution": "The crystal's structure or ground state is in some doubt; see the notes after the results.", "values": {"binding_energy_from_the_valence_band_top_eV": 679.07, "counted_from": "the valence band's top"}, "structure": {"cell": {"a": 5.44}, "sites": [["Ca", "4a", 0, 0, 0], ["F", "8c", 0.25, 0.25, 0.25]], "relaxed_in": "r²SCAN", "starting_structure": "a measured one from the Crystallography Open Database"}, "ground_state": {"method": "r²SCAN", "program": "dft", "energy_above_hull_meV_per_atom": 0, "magnetic_order": "none"}, "notes_on_the_results": {"notes": ["The same calculation in plain r²SCAN gives 681.05 eV. Part of that difference is the core's own, and alike in all of the element's crystals.", "The remaining notes are on the crystal's structure and ground state.", "Only estimates put some other structures of this formula higher, so one may still be lower. They rest partly on a stored DFT result in the DFT code's r²SCAN+rVV10, shifted by a fit to the scale of the DFT code's r²SCAN, and partly on a structure that a learned potential relaxed, and DFT didn't."]}, "run_times": {"this_property": ["HSE06 single point (3 atoms, 128 k-points): 5 s on 16 vCPUs (AMD EPYC).", "r²SCAN DFPT permittivity and Born charges with their ground state (3 atoms, 6×6×6 k-mesh, 6×6×6 k-mesh for the density and further k-points of its own for the field's response): 5 s on 4 vCPUs (AMD EPYC).", "pydefect, image-charge correction: 1 s on 4 vCPUs (AMD EPYC).", "HSE06 ΔSCF core-level binding energy from a ground state and a spin-polarised core-hole run (48 atoms, 2×2×2 k-mesh): 4.1 min on 16 vCPUs (AMD EPYC).", "r²SCAN single point (3 atoms, 128 k-points): 4 s on 4 vCPUs (AMD EPYC).", "r²SCAN ΔSCF core-level binding energy from a ground state and a spin-polarised core-hole run (48 atoms, 2×2×2 k-mesh): 22 s on 16 vCPUs (AMD EPYC).", "Together these used 73 vCPU-minutes."]}}